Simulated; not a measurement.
{"formula": "C12H11ClN2O3", "space_group": "P2_1", "property": "Bader charges", "method": {"name": "r²SCAN+rVV10, with Bader's analysis of the density", "program": "our DFT code", "known_error": "In our tests on over 100 crystals, our DFT code's and VASP's mean charges of an element differed by 0.01 e in the median, and by about 0.3 e at most, in perchlorates, where our DFT code's match a calculation with all the electrons."}, "notes": ["Sites are numbered by element in the order of the structure's list, and are given only where an element's atoms differ by 0.05 e or more.", "A Bader charge is not an oxidation state: in a salt it's usually smaller, and in an alloy it also counts how the atoms share the space.", "Our own script averages the atoms' charges, and gives any maximum of the density on a bond between two like atoms of a non-metal or metalloid to those atoms.", "The remaining notes are on the crystal's structure and ground state.", "In a crystal of molecules, the gap in r²SCAN+rVV10 was typically 35 to 45% narrower than by G₀W₀ in our tests."], "values": {"mean_charges_e": {"C": 0.25, "H": 0.23, "O": -1.22, "N": -0.84, "Cl": -0.24}, "charges_of_unlike_sites_e": {"C1": 0.02, "C2": 0.43, "C3": -0.03, "C4": 0.01, "C5": -0.01, "C6": 0.04, "C7": 1.52, "C8": 0.01, "C9": 0.01, "C10": 0.42, "C11": -0.01, "C12": 0.66, "H1": 0.07, "H2": 0.08, "H3": 0.63, "H4": 0.13, "H5": 0.06, "H6": 0.07, "H7": 0.53, "H8": 0.18, "H9": 0.09, "H10": 0.62, "H11": 0.07, "O1": -1.15, "O2": -1.24, "O3": -1.25, "N1": -0.9, "N2": -0.78}, "mean_basin_volumes_Å3": {"C": 9.9, "H": 5.2, "O": 16.5, "N": 12.7, "Cl": 30.4}}, "structure": {"cell": {"a": 4.444, "b": 12.057, "c": 10.644, "beta": 94.77}, "sites": [["C", "2a", 0.0544, 0, 0.0963], ["C", "2a", 0.0339, 0.2938, 0.4042], ["C", "2a", 0.0607, 0.274, 0.8912], ["C", "2a", 0.1163, 0.8139, 0.0175], ["C", "2a", 0.1224, 0.4595, 0.813], ["C", "2a", 0.1694, 0.9271, 0.011], ["C", "2a", 0.1706, 0.859, 0.5262], ["C", "2a", 0.1777, 0.3194, 0.2994], ["C", "2a", 0.1865, 0.3461, 0.8066], ["C", "2a", 0.2949, 0.1467, 0.3611], ["C", "2a", 0.3464, 0.224, 0.2718], ["C", "2a", 0.3815, 0.2994, 0.7178], ["H", "2a", 0.1035, 0.0877, 0.0912], ["H", "2a", 0.1024, 0.1857, 0.8844], ["H", "2a", 0.0964, 0.5401, 0.3959], ["H", "2a", 0.1626, 0.3972, 0.2497], ["H", "2a", 0.2124, 0.7579, 0.9522], ["H", "2a", 0.2122, 0.5157, 0.7459], ["H", "2a", 0.2767, 0.7194, 0.4218], ["H", "2a", 0.3692, 0.0625, 0.3793], ["H", "2a", 0.423, 0.2102, 0.7238], ["H", "2a", 0.4448, 0.5343, 0.4011], ["H", "2a", 0.4903, 0.214, 0.1959], ["O", "2a", 0.1045, 0.188, 0.4424], ["O", "2a", 0.2117, 0.9591, 0.5507], ["O", "2a", 0.2726, 0.5791, 0.3685], ["N", "2a", 0.3083, 0.8041, 0.4362], ["N", "2a", 0.4936, 0.8601, 0.363], ["Cl", "2a", 0.3806, 0.9789, 0.8942]], "relaxed_in": "r²SCAN+rVV10", "starting_structure": "a measured one from the Crystallography Open Database"}, "ground_state": {"method": "r²SCAN+rVV10", "program": "our DFT code", "energy_above_hull_meV_per_atom": 304, "magnetic_order": "none"}, "notes_on_the_results": {"notes": ["The remaining notes are on the crystal's structure and ground state.", "Its volume ends 8% smaller than in the measured structure from which it began. The calculation leaves out thermal and zero-point expansion."]}, "run_times": {"this_property": ["Our DFT code, r²SCAN+rVV10 single point with Bader charges (58 atoms, 84 k-points): 41 s on 16 vCPUs (Intel Xeon)."]}}